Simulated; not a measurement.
{"material": "amorphous SiO₂/largely crystalline HfO₂ with an oxide layer of 75% B and 25% Li", "family": "dipole layers between amorphous silica and largely crystalline hafnia", "design": {"dopant": "Li", "codopant": "B", "share": 75}, "added_cations_1e14_per_cm2": {"B": 5.44, "Li": 1.81}, "method": "Learned potentials made this structure. NEP89 quenched the two films, and PET-MAD relaxed them, and then, with every mass set to 25 u, melted the middle of the stack at 5000 K, held it at 3200 K for 4.5 ps, cooled it to 1400 K in 9 ps and then to 100 K, and relaxed it. r²SCAN at 500 eV (PAW, Γ point, dipole correction) then relaxed it for up to 12 steps, towards 0.12 eV/Å. Atoms tagged 0 stayed where the potentials put them, and those tagged 2 moved as one body. The undoped stacks' and crystalline oxides' values were calculated beforehand in the DFT code, with the same PAW files. A threshold shift is the vacuum step of a blank, which is the same stack with a layer of HfO₂, less this stack's.", "check_against_measurements": "This method missed its check: for six elements, differences between mean shifts were 0.32 V off, where 0.25 was allowed and predicting no change gives 0.44. That supports a large change's direction, and not its size. The other quantities are unchecked. No measured shift was compared for B. No measured shift was compared for Li.", "limits": "There is no silicon channel, gate metal or fixed charge, and the layer was put at the interface by hand. The potentials have no explicit long-range electrostatics. PET-MAD's energies favour large dipoles more than r²SCAN's do, so it probably exaggerates differences between layers. The slab's free faces can set its gap. The melt's height is fixed by an assumed volume for each oxide, which the added thickness mostly repeats.", "note": "This is one small glass. Its step scatters from glass to glass by 0.6 to 1.2 V, depending on the layer, so only the mean of many is a prediction. A state's shares are as the DFT code divides it among the atoms, and another division would give other shares.", "zero_of_the_shifts": "The blank only adds HfO₂ to HfO₂, which should shift nothing, yet its vacuum step lies 0.26 ± 0.05 V from that of the stack with no layer, for an unknown cause. So the zero of these shifts is unsure by about that much, and those from the blank were mostly more negative than the measured ones.", "threshold_shift_of_all_cells_V": {"mean": -0.619, "standard_error": 0.096, "cells": 128, "mean_from_the_stack_with_no_layer": -0.355}, "r2SCAN": {"vacuum_step_hafnia_less_silica_eV": -2.423, "slab_gap_eV": 4.07, "highest_filled_state_shares": {"O": 0.96, "Si": 0.04, "Hf": 0.0, "B": 0.0, "Li": 0.0}, "lowest_empty_state_shares": {"O": 0.39, "Si": 0.0, "Hf": 0.6, "B": 0.0, "Li": 0.01}, "threshold_shift_V": 0.763, "largest_force_left_eV_per_angstrom": 0.092, "dopants": {"B": {"effective_coordination_number": 2.82, "oxygen_bond_angstrom": 1.354, "share_of_its_oxygens_on_Si": 0.25, "share_of_its_oxygens_on_Hf": 0.75}, "Li": {"effective_coordination_number": 3.63, "oxygen_bond_angstrom": 2.074, "share_of_its_oxygens_on_Si": 0.0, "share_of_its_oxygens_on_Hf": 1.0}}, "Si_O_Si_bridges": 46, "oxygens_on_one_Si": 5, "O_O_bonds": 0}, "structure_from_the_learned_potentials": {"cell_angstrom": [10.5, 10.5, 28.0], "elements": "O O O O O O Si O O O O Si O Si O O O O O O Si Si O O O Si O O Si Si O O Si O O O Si Si O O O Si O Si O Si O O O O O Si Si Si O O Si Si O Si O Si O Si O O O Si O O O Si O Hf Hf O O Hf O Hf Hf O O Hf O O Hf O O O O O Hf Hf Hf O O O O O O Hf O Hf O O O Hf O Hf O Hf Hf Hf O O Hf O O O O O O Hf O O O O O O O O Hf O O O Hf Hf O O Hf Hf O O O B B O B O B O O O B O O O Li O B Li", "tags": "011100101001001010101011100101000010110010110100011001110010010011011101122211221122222221111111222122221222111221111121211112221121122121222111111111111111111111", "positions_angstrom": [[5.513, 0.102, 5.409], [9.564, 0.853, 9.735], [9.506, 3.453, 12.538], [6.454, 7.158, 10.094], [1.048, 9.253, 6.172], [4.401, 6.578, 8.297], [4.37, 3.528, 9.541], [0.268, 1.223, 5.368], [5.727, 0.81, 12.364], [9.171, 1.807, 7.354], [7.974, 6.078, 5.24], [4.64, 2.006, 12.112], [6.774, 4.021, 6.218], [9.333, 6.546, 7.981], [8.217, 0.395, 11.889], [2.059, 8.61, 8.486], [9.632, 9.072, 10.646], [5.366, 3.629, 8.299], [9.48, 6.576, 9.558], [2.837, 3.448, 8.859], [5.137, 7.638, 9.255], [8.251, 4.642, 6.018], [4.924, 4.716, 10.554], [8.677, 7.06, 11.825], [4.977, 3.459, 12.791], [6.03, 10.327, 8.423], [4.247, 4.987, 6.255], [6.42, 0.033, 9.967], [10.263, 1.562, 8.506], [2.312, 8.433, 10.094], [8.074, 7.434, 7.426], [4.642, 2.486, 6.0], [9.298, 1.867, 5.734], [9.106, 3.44, 5.296], [2.234, 9.95, 13.286], [2.879, 0.58, 5.908], [6.739, 10.353, 11.544], [0.474, 4.116, 12.735], [4.71, 0.629, 7.882], [7.489, 8.835, 5.313], [3.28, 1.367, 12.777], [4.408, 0.924, 6.292], [1.107, 7.477, 10.778], [1.96, 0.519, 11.874], [7.22, 0.104, 7.369], [5.848, 4.553, 11.903], [5.75, 8.758, 8.186], [9.016, 5.047, 7.407], [2.831, 7.26, 6.352], [1.934, 1.766, 10.753], [2.305, 9.863, 10.787], [1.318, 0.357, 6.288], [1.547, 7.996, 7.078], [1.589, 3.134, 10.01], [0.354, 5.555, 13.453], [1.251, 4.171, 11.272], [7.268, 7.373, 5.993], [4.265, 6.544, 6.675], [6.63, 8.795, 12.056], [5.257, 3.793, 6.687], [1.049, 0.831, 7.825], [7.038, 7.255, 11.618], [5.643, 7.14, 6.033], [7.098, 10.354, 5.757], [4.574, 2.217, 10.503], [3.896, 7.996, 10.268], [0.276, 7.023, 7.361], [9.623, 0.104, 11.147], [6.22, 6.071, 12.426], [0.293, 3.003, 9.064], [8.124, 0.929, 5.096], [9.935, 7.511, 10.789], [5.728, 10.052, 19.29], [0.377, 1.881, 22.474], [0.378, 7.136, 22.472], [5.63, 3.034, 22.895], [0.574, 7.299, 16.615], [7.259, 1.437, 15.354], [9.131, 8.286, 22.897], [9.128, 9.721, 21.368], [0.228, 0.676, 18.852], [9.111, 9.864, 19.293], [2.123, 8.284, 22.898], [7.377, 7.137, 22.477], [7.377, 0.632, 20.887], [3.877, 0.632, 20.885], [2.128, 4.47, 21.375], [5.628, 8.285, 22.904], [9.128, 5.843, 22.845], [5.684, 4.682, 19.26], [2.149, 1.774, 18.66], [7.268, 2.638, 17.072], [3.561, 0.308, 14.95], [4.015, 5.919, 18.729], [3.826, 0.522, 18.752], [0.644, 3.573, 17.048], [7.381, 3.358, 21.08], [3.878, 5.883, 20.89], [0.381, 5.874, 20.892], [3.994, 4.697, 17.157], [0.379, 3.349, 21.083], [3.877, 7.134, 22.476], [5.625, 0.594, 22.842], [2.127, 9.719, 21.367], [2.324, 8.944, 15.243], [0.378, 8.598, 21.074], [2.13, 5.841, 22.846], [5.629, 4.474, 21.371], [8.223, 6.949, 15.238], [1.88, 8.7, 17.202], [3.442, 10.31, 16.942], [5.627, 9.722, 21.373], [9.131, 4.472, 21.374], [7.317, 5.813, 18.752], [5.962, 7.344, 18.667], [5.301, 1.26, 15.234], [9.22, 3.473, 17.306], [8.632, 7.32, 18.503], [2.126, 3.031, 22.903], [0.351, 10.446, 16.924], [3.878, 3.357, 21.086], [0.998, 1.113, 14.97], [2.387, 4.68, 19.185], [2.492, 3.433, 17.548], [2.779, 2.404, 15.583], [9.127, 0.591, 22.841], [3.879, 8.605, 21.088], [0.377, 0.625, 20.889], [7.681, 2.682, 13.889], [9.012, 4.621, 19.007], [7.377, 5.884, 20.893], [9.225, 4.96, 15.834], [7.379, 8.826, 18.575], [9.128, 3.033, 22.9], [5.626, 5.843, 22.845], [7.124, 5.361, 16.789], [7.378, 1.888, 22.47], [10.215, 6.783, 14.889], [7.377, 8.606, 21.086], [2.126, 0.589, 22.839], [3.877, 1.884, 22.471], [7.055, 1.331, 18.716], [1.92, 9.78, 19.144], [3.115, 7.494, 18.034], [0.31, 0.51, 12.14], [8.163, 3.306, 12.763], [1.566, 9.048, 14.079], [9.164, 1.945, 18.761], [8.095, 5.777, 15.916], [7.335, 9.976, 14.588], [6.147, 9.539, 14.47], [4.923, 9.229, 14.468], [5.129, 1.981, 18.462], [0.404, 8.401, 13.904], [0.036, 0.884, 15.93], [1.326, 3.206, 13.807], [7.307, 10.454, 17.321], [7.309, 3.823, 11.792], [5.618, 3.69, 17.364], [9.393, 1.616, 15.976], [1.662, 2.355, 14.779], [10.311, 6.307, 18.97]]}, "structure_after_r2SCAN": {"cell_angstrom": [10.5, 10.5, 28.0], "elements": "O O O O O O Si O O O O Si O Si O O O O O O Si Si O O O Si O O Si Si O O Si O O O Si Si O O O Si O Si O Si O O O O O Si Si Si O O Si Si O Si O Si O Si O O O Si O O O Si O Hf Hf O O Hf O Hf Hf O O Hf O O Hf O O O O O Hf Hf Hf O O O O O O Hf O Hf O O O Hf O Hf O Hf Hf Hf O O Hf O O O O O O Hf O O O O O O O O Hf O O O Hf Hf O O Hf Hf O O O B B O B O B O O O B O O O Li O B Li", "tags": "011100101001001010101011100101000010110010110100011001110010010011011101122211221122222221111111222122221222111221111121211112221121122121222111111111111111111111", "positions_angstrom": [[5.513, 0.102, 5.409], [9.488, 0.914, 9.718], [9.481, 3.499, 12.348], [6.46, 7.148, 10.078], [1.048, 9.253, 6.172], [4.401, 6.578, 8.297], [4.354, 3.536, 9.522], [0.268, 1.223, 5.368], [5.72, 0.816, 12.333], [9.171, 1.807, 7.354], [7.974, 6.078, 5.24], [4.645, 2.024, 12.077], [6.774, 4.021, 6.218], [9.333, 6.546, 7.981], [8.209, 0.339, 11.89], [2.059, 8.61, 8.486], [9.564, 9.082, 10.492], [5.366, 3.629, 8.299], [9.5, 6.566, 9.568], [2.837, 3.448, 8.859], [5.137, 7.642, 9.248], [8.251, 4.642, 6.018], [4.842, 4.75, 10.532], [8.68, 7.127, 11.843], [5.004, 3.472, 12.752], [6.03, 10.327, 8.423], [4.247, 4.987, 6.255], [6.427, 0.04, 9.958], [10.263, 1.562, 8.506], [2.337, 8.483, 10.075], [8.074, 7.434, 7.426], [4.642, 2.486, 6.0], [9.298, 1.867, 5.734], [9.106, 3.44, 5.296], [2.198, 9.936, 13.072], [2.879, 0.58, 5.908], [6.725, 10.342, 11.523], [0.416, 4.227, 12.546], [4.71, 0.629, 7.882], [7.489, 8.835, 5.313], [3.262, 1.382, 12.698], [4.408, 0.924, 6.292], [1.112, 7.588, 10.802], [1.941, 0.566, 11.733], [7.22, 0.104, 7.369], [5.825, 4.577, 11.826], [5.75, 8.758, 8.186], [9.016, 5.047, 7.407], [2.831, 7.26, 6.352], [1.885, 1.893, 10.757], [2.37, 9.986, 10.608], [1.318, 0.357, 6.288], [1.547, 7.996, 7.078], [1.56, 3.217, 9.938], [0.231, 5.664, 13.254], [1.213, 4.33, 11.11], [7.268, 7.373, 5.993], [4.265, 6.544, 6.675], [6.565, 8.788, 12.037], [5.257, 3.793, 6.687], [1.049, 0.831, 7.825], [7.025, 7.262, 11.603], [5.643, 7.14, 6.033], [7.098, 10.354, 5.757], [4.582, 2.226, 10.475], [3.909, 8.018, 10.276], [0.276, 7.023, 7.361], [9.578, 0.087, 11.074], [6.218, 6.069, 12.406], [0.276, 3.027, 9.001], [8.124, 0.929, 5.096], [9.942, 7.552, 10.762], [5.39, 10.246, 18.911], [0.029, 2.065, 22.085], [0.03, 7.32, 22.083], [5.282, 3.218, 22.506], [0.197, 7.441, 16.271], [7.081, 1.47, 15.065], [8.783, 8.47, 22.508], [8.78, 9.905, 20.979], [-0.116, 0.867, 18.47], [8.778, 10.046, 18.912], [1.774, 8.468, 22.509], [7.029, 7.321, 22.088], [7.029, 0.816, 20.498], [3.528, 0.816, 20.496], [1.779, 4.654, 20.986], [5.28, 8.469, 22.515], [8.78, 6.027, 22.456], [5.354, 4.844, 18.884], [1.807, 1.938, 18.299], [6.988, 2.796, 16.683], [3.46, 0.258, 14.702], [3.682, 6.067, 18.348], [3.494, 0.718, 18.393], [0.355, 3.742, 16.642], [7.033, 3.542, 20.692], [3.529, 6.067, 20.501], [0.032, 6.058, 20.503], [3.647, 4.889, 16.753], [0.031, 3.533, 20.694], [3.529, 7.318, 22.087], [5.276, 0.778, 22.453], [1.778, 9.903, 20.978], [2.142, 8.895, 14.99], [0.029, 8.782, 20.685], [1.782, 6.025, 22.458], [5.281, 4.658, 20.982], [7.876, 7.121, 14.856], [1.525, 8.825, 16.896], [3.177, 10.337, 16.667], [5.279, 9.906, 20.984], [8.783, 4.656, 20.985], [6.963, 5.972, 18.344], [5.61, 7.514, 18.267], [5.129, 1.29, 14.968], [8.93, 3.644, 16.921], [8.272, 7.495, 18.138], [1.777, 3.215, 22.514], [0.11, 10.545, 16.57], [3.53, 3.541, 20.697], [0.741, 1.25, 14.621], [2.068, 4.819, 18.818], [2.188, 3.586, 17.179], [2.59, 2.39, 15.39], [8.778, 0.775, 22.452], [3.53, 8.789, 20.698], [0.029, 0.809, 20.5], [7.62, 2.716, 13.639], [8.679, 4.812, 18.602], [7.028, 6.068, 20.504], [8.888, 5.138, 15.461], [7.033, 9.001, 18.218], [8.78, 3.217, 22.511], [5.278, 6.027, 22.456], [6.76, 5.525, 16.38], [7.03, 2.072, 22.081], [9.892, 6.946, 14.518], [7.028, 8.79, 20.697], [1.778, 0.773, 22.45], [3.528, 2.068, 22.082], [6.72, 1.547, 18.351], [1.562, 9.965, 18.804], [2.678, 7.627, 17.825], [0.302, 0.487, 12.002], [8.135, 3.353, 12.544], [1.433, 9.062, 13.814], [8.83, 2.148, 18.434], [7.748, 5.946, 15.526], [7.222, 9.962, 14.433], [6.062, 9.455, 14.333], [4.832, 9.162, 14.376], [4.783, 2.173, 18.052], [0.232, 8.522, 13.572], [-0.185, 1.005, 15.596], [1.324, 3.354, 13.589], [7.015, 10.65, 16.984], [7.285, 3.883, 11.578], [5.301, 3.887, 16.746], [9.18, 1.74, 15.725], [1.523, 2.422, 14.523], [9.957, 6.493, 18.531]]}, "run_times": ["melt and quench of 2 cells with the learned potential PET-MAD, 64 runs (162 atoms): 2,270 to 5,914 s each on 4 vCPUs (AMD EPYC, Intel Xeon).", "r²SCAN relaxation, 128 runs (162 atoms): 100 to 643 s each on 16 vCPUs (AMD EPYC, Intel Xeon).", "HSE06 single point, 4 runs (162 atoms): 391 to 588 s each on 16 vCPUs (AMD EPYC)."]}